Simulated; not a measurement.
{"step": "SiH4* + Cl* → SiH3* + HCl*", "covered_by": "Cl*, 8 in the cell, or 6.9 a nm²", "face": "NiSi(111)", "about": "Part of a network of reactions for the thermal atomic layer deposition of NiSi on itself. The slab was cut from the crystal at rev-vdW-DF2's lattice (a = 5.156, b = 3.364, c = 5.600 Å), and is 8.2 Å thick, with its lowest 57% of atoms held and Ni and Si outermost. In rev-vdW-DF2 it had the lowest surface energy, by only 1 to 3%, of 39 endings of 9 low-index faces that aren't polar, each in its smallest cell, at chemical potentials midway between those of the film's equilibria with its two neighbouring solids. In rev-vdW-DF2's tests of this slab with Cl, CO and an adatom, a finer k-mesh than the energies' moved an energy of adsorption by up to 0.01 eV (0.8%), a wider cell (where the site was the same) by 0.009 eV (0.7%), and more held layers by 0.03 eV (2.3%), where the percentages are of those energies' mean size.", "method": "Plane-wave PAW DFT in our DFT code. rev-vdW-DF2 made the structures and vibrations, from starts that learned potentials proposed, and r²SCAN+rVV10, optB88-vdW and RPBE are single points on those structures. optB88-vdW is close kin to rev-vdW-DF2, so their agreement shows little. RPBE has no dispersion, so it binds large fragments too weakly, to the slab and to each other. A star marks what is adsorbed. Energies are electronic, with no zero-point energy unless they say so. PET-MAD ran with D3 dispersion. The slab is Ni42Si48, with its lowest 51 atoms held, in a cell of 1.16 nm² by 25 Å, with a dipole correction. Its k-mesh is 2×2 shifted for structures and 3×3 shifted for energies, which are extrapolated from a Gaussian smearing of 0.2 eV. Each energy had a search for lower electronic states. rev-vdW-DF2's also tested for a magnet, and the other methods have spin only where it found one. In a bond or a structure the slab's atoms are marked (s) and the layer's (l), and z is from the slab's highest atom under the layer alone. Atoms count as bonded within 1.22 times the sum of their covalent radii plus 0.1 Å, and hollows of different stacking aren't told apart. Wavenumbers are with the slab held still, so by the reduced mass the stretch of a bond to one of its atoms is too low, by up to about half where that atom is much the lighter. The layer is held still too, so the stretch of a heavy atom's bond to one of its light atoms can be several times too low. The layer's copies are spectators, and whatever the equation names is added to them. Every structure has that same count, which stay whole on the slab but are arranged anew, and its energy is taken against the layer alone, as its own search arranged it, which needn't be the lowest way. What is added can squeeze the spectators into the rest of a small cell, which can cost more than on a wide face at this coverage. Only a metal atom that is added, bare or in a complex, may bond to spectators, and not if one of its ligands is their like. Any other bond to one counts as another species, and so as another step. Whether such a layer would form, or last at a process's temperature, isn't tested here. Each reactant and product is at its lowest found, in a cell of its own with the whole layer. But SiH4* was sought by landing the free molecule, so a lower form may lie behind a barrier. A path may pass through such a form, and the values still count from the given one.", "the_layer_alone_in_rev-vdW-DF2": {"copies_by_their_bonds": {"Cl to 1 Si": 6, "Cl to 1 Ni and 1 Si": 2}}, "search": "The learned potential PET-MAD began 18 scans and 40 guesses with the bonds half made, tried tops in 208 further arrangements of the spectators, and refined the lowest. DFT tried 1 of its lowest paths, and a lower one may exist. Moves between sites, of the spectators too, are taken to be faster than the step.", "known_errors": ["Against 15 barriers of small molecules on Ru, Rh, Ir and NiAl, derived from measurements (three are those of functionals that match molecular beams, one of them RPBE), the mean absolute error was 0.41 eV (46% of the mean size) in rev-vdW-DF2, 0.50 (55%) in r²SCAN+rVV10, 0.35 (39%) in optB88-vdW and 0.16 (18%) in RPBE. On average rev-vdW-DF2 put the 7 from the gas 0.56 eV (77%) too low, the 5 splittings on the surface 0.29 eV (31%) too low and the 3 recombinations 0.28 eV (22%) too high. In rev-vdW-DF2, 29 differences between them of over 0.2 eV (0.87 on average) were 58% off, and 86% had the right sign. So rev-vdW-DF2 missed our pass mark (0.2 eV and 25%, with differences under 50% off and 85% right in sign). RPBE met it. Trends between faces are barely tested. No measured case had a halogen, a precursor or a large ligand, or was on Mo or a silicide.", "That check is of clean faces. Among spectators only two values were checked, water's binding among O on Ru and CO's barrier to burning among O on Rh (with 0.44 of a layer, against the measured 0.5), and the mean absolute error was 0.18 eV (20% of the mean size) in rev-vdW-DF2, 0.33 (37%) in r²SCAN+rVV10, 0.18 (21%) in optB88-vdW and 0.27 (30%) in RPBE. These are too few for a pass.", "A lower arrangement may exist. A fragment that is no step's reactant has seldom had such a start.", "Of 161 random states and tops on covered faces, a search twice as long from another seed found one lower by over 0.1 eV for 29 (18%), by 1.12 eV at most, and only a higher one for 25. It found one for 1 of the 2 that had none.", "In 14 random cases with no spin in the narrower cells, VASP's r²SCAN+rVV10 gave the saddles' heights over their two ends within 0.008 eV of this program's on average (1.0% of their mean size), and 0.04 eV at worst."], "outcome": "The top is a saddle that was converged on DFT's forces, with a negative curvature along its mode. DFT relaxations from its two sides gave the structures before and after it. Those could stop at 0.05 eV/Å, so either may be a shelf and no true minimum. It's the highest point of a path of several stages, not all of which DFT followed.", "top_above_the_reactants_eV": {"covered": {"rev-vdW-DF2": 1.46, "r²SCAN+rVV10": 1.49, "optB88-vdW": 1.7, "RPBE": 1.61, "range": "0.24 eV, 15% of their mean size (0.24 eV without RPBE)"}, "clean": {"rev-vdW-DF2": 1.29, "r²SCAN+rVV10": 1.31, "optB88-vdW": 1.46, "RPBE": 1.43}}, "top_above_the_products_eV": {"covered": {"rev-vdW-DF2": 1.19, "r²SCAN+rVV10": 1.22, "optB88-vdW": 1.35, "RPBE": 1.53, "range": "0.34 eV, 26% of their mean size (0.16 eV without RPBE)"}, "clean": {"rev-vdW-DF2": 0.61, "r²SCAN+rVV10": 0.58, "optB88-vdW": 0.73, "RPBE": 0.81}}, "reaction_energy_eV": {"covered": {"rev-vdW-DF2": 0.27, "r²SCAN+rVV10": 0.27, "optB88-vdW": 0.35, "RPBE": 0.07, "range": "0.28 eV, 117% of their mean size (0.08 eV without RPBE)", "signs": "agree"}, "clean": {"rev-vdW-DF2": 0.68, "r²SCAN+rVV10": 0.73, "optB88-vdW": 0.73, "RPBE": 0.62}}, "rise_of_the_top_from_the_clean_face_eV": {"rev-vdW-DF2": 1.0, "r²SCAN+rVV10": 1.0, "optB88-vdW": 1.09, "RPBE": 1.62, "range": "0.62 eV, 53% of their mean size (0.09 eV without RPBE)", "signs": "agree"}, "rates": {"about": "By transition-state theory, at kT/h over the highest in free energy of the top and the two sides, with no tunnelling, diffusion or count of equivalent paths. Where two fragments meet, a constant is per site, and is to be multiplied by both coverages. The adsorbate's atoms vibrate harmonically on a rigid slab, with imaginary modes and those under 50 cm⁻¹ raised to that, which understates the entropy of what is loosely bound. They leave out the layer's own vibrations and the entropy of its arrangements.", "°C": [200, 300, 400], "forward": {"rev-vdW-DF2_zero_point_change_to_the_top_eV": -0.12, "rev-vdW-DF2_prefactor_over_the_top_at_300_°C_per_s": "8.2e+11", "log10_rate_constant_per_s": {"rev-vdW-DF2": [-2.5, 0.1, 1.9], "r²SCAN+rVV10": [-2.7, -0.2, 1.7], "optB88-vdW": [-5.0, -2.1, 0.1], "RPBE": [-4.0, -1.2, 0.8], "range": [2.5, 2.2, 1.8], "range_without_RPBE": [2.5, 2.2, 1.8]}}, "backward": {"rev-vdW-DF2_zero_point_change_to_the_top_eV": -0.09, "rev-vdW-DF2_prefactor_over_the_top_at_300_°C_per_s": "1.3e+11", "log10_rate_constant_per_s": {"rev-vdW-DF2": [-0.6, 1.4, 2.9], "r²SCAN+rVV10": [-0.9, 1.2, 2.6], "optB88-vdW": [-2.3, 0.0, 1.7], "RPBE": [-4.3, -1.6, 0.3], "range": [3.7, 3.0, 2.6], "range_without_RPBE": [1.7, 1.4, 1.2]}}}, "in_rev-vdW-DF2": {"apart": {"SiH4*": "Si to 1 Ni; H to 1 Ni", "Cl*": "Cl to 1 Si", "HCl*": "it lies clear of the slab", "SiH3*": "Si to 1 Ni and 1 Si; H to 1 Ni"}, "along_the_path": {"before": {"eV_against_the_top_on_the_structures_mesh": -0.9, "parting_Si1–H3_Å": 1.65, "forming_H3–Cl6_Å": 2.75, "bonded": "Si to 2 Ni and 1 Si; H to 1 Ni (×2); Cl to 1 Si"}, "top": {"eV_against_the_top_on_the_structures_mesh": 0.0, "parting_Si1–H3_Å": 2.04, "forming_H3–Cl6_Å": 1.54, "bonded": "Si to 2 Ni and 1 Si; H to 1 Ni; Cl to 1 Si"}, "after": {"eV_against_the_top_on_the_structures_mesh": -0.66, "parting_Si1–H3_Å": 3.65, "forming_H3–Cl6_Å": 1.3, "bonded": "Si to 2 Ni and 1 Si; H to 1 Ni"}}, "at_the_top": {"bonds_to_the_slab_Å": {"Si1–Ni(s)": [2.29, 2.48], "Si1–Si(s)": [2.75], "H4–Ni(s)": [1.62], "Cl6–Si(s)": [2.55]}, "own_bonds_Å": {"Si1–H2": 1.49, "Si1–H4": 1.63, "Si1–H5": 1.49, "H3–Cl6": 1.54}, "bader_charge_e": -0.05, "bader_charges_e": {"Si1": 1.93, "H2": -0.59, "H3": 0.14, "H4": -0.51, "H5": -0.61, "Cl6": -0.41}, "work_function_eV": {"the_layer_alone": 5.57, "with_it": 5.42}, "wavenumbers_cm-1": "660i 126 137 177 189 274 293 402 455 585 706 809 849 898 1379 1466 2161 2180", "to_the_nearest_spectators_Å": ["Cl6–Cl(l) 3.00", "Cl6–Cl(l) 3.25", "Si1–Cl(l) 3.34"], "structure_Å": "Si1 0.00 0.00 1.62; H2 -0.85 0.04 2.84; H3 0.54 1.97 1.48; H4 -0.27 -1.50 1.06; H5 1.42 -0.17 2.02; Cl6 1.73 2.70 2.13; Ni(s) -0.70 -1.15 -0.47; Si(s) 1.46 0.23 -0.70; Ni(s) -0.30 1.43 -0.14; Si(s) 1.68 2.93 -0.41; Cl(l) 4.53 3.77 2.04; Cl(l) -1.30 3.87 2.10; Cl(l) -3.27 0.65 1.91"}}, "notes": ["SiH4* is bound differently on the clean face (no bond to the slab), so the two faces' values are of unlike states."], "notes_on_the_results": {"doubts": ["The top, with the layer, moves an atom of the slab by about 0.96 Å, so it doesn't simply lie on the face as that was cut."]}, "run_times": ["a search for a fragment's layers with the learned potential PET-MAD (106 atoms): 2,197 s on 16 vCPUs (AMD EPYC).", "anneals by molecular dynamics, and relaxations with a learned potential, and not DFT (98 atoms): 112 s on one shared H100.", "relaxations with a learned potential, and not DFT (98 atoms): 1 s on one shared H100.", "rev-vdW-DF2 relaxation of a slab in our DFT code, 5 runs (98 atoms): 70 to 185 s each on 16 vCPUs (AMD EPYC, Intel Xeon).", "rev-vdW-DF2 single point on a slab in our DFT code, with a search for lower electronic states, 3 runs (98 to 104 atoms): 60 to 378 s each on 16 vCPUs (AMD EPYC, Intel Xeon).", "a search for a fragment's poses with the learned potential PET-MAD (95 atoms): 354 s on 16 vCPUs (AMD EPYC).", "a search for a step's saddles with the learned potential PET-MAD, 2 runs (96 to 104 atoms): 2,432 to 3,782 s each on 16 vCPUs (AMD EPYC).", "a search for a fragment's poses among spectators with the learned potential PET-MAD (103 atoms): 374 s on 16 vCPUs (AMD EPYC).", "rev-vdW-DF2 search for a saddle and its ends in our DFT code, with the learned potential PET-MAD choosing the steps (104 atoms): 1,369 s on 16 vCPUs (Intel Xeon).", "r²SCAN+rVV10 single point on a slab in our DFT code, with a search for lower electronic states, 2 runs (98 to 104 atoms): 278 to 317 s each on 16 vCPUs (AMD EPYC, Intel Xeon).", "optB88-vdW single point on a slab in our DFT code, with a search for lower electronic states, 2 runs (98 to 104 atoms): 86 to 196 s each on 16 vCPUs (AMD EPYC, Intel Xeon).", "RPBE single point on a slab in our DFT code, with a search for lower electronic states, 2 runs (98 to 104 atoms): 53 to 91 s each on 16 vCPUs (AMD EPYC, Intel Xeon).", "rev-vdW-DF2 force constants of an adsorbate by finite differences in our DFT code (104 atoms): 444 s on 16 vCPUs (AMD EPYC)."]}